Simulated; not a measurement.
{"formula": "Ni2Sb", "space_group": "P4/nmm", "property": "orbital make-up of the electronic states", "method": {"name": "r²SCAN, with Löwdin's projections of the states", "program": "our DFT code", "known_error": "In our tests on 61 crystals, our DFT code and VASP agreed within 0.05 eV on a centre and 1 point on a share nine times in ten, but another choice of orbitals often changes a share by 10 to 60% of itself, and typically moves a centre by 0.1 eV, or by 0.3 for an early metal's d and 0.7 for a metal's p."}, "notes": ["Our DFT code projects the states on free atoms' orbitals, made orthogonal by Löwdin's method, and our own script averages over energy, so counts and shares are approximate.", "A shell's centre is the mean energy of the middle 80% of its filled states, over all its element's atoms, and its marks are the means around their 10% and 90% points. Its count includes its share of the bonds, so a formally empty shell has one too.", "Energies are from the Fermi level, and states are counted down to −12 eV, or −17 for Sb 5s and Sb 5p. A shell may have gaps between its marks, so its centre is a mean and needn't be a level. Weight in a distant band can pull a mark far out, and the centre too.", "Densities of states are of both spins, and are converged to about 5%, except beside narrow peaks and in dips. Those at the Fermi level are averaged over about 0.1 eV, so beside a steep edge they take in its tail.", "The rest of the states lies in shells that aren't named, such as most elements' outer s, or in no orbital, as between the atoms. Most metals' empty p shells aren't projected on, so their neighbours' counts and shares take in part of that weight.", "These states are calculated without spin–orbit coupling, which would split Sb 5p."], "caution": "The crystal's structure or ground state is in some doubt; see the notes after the results.", "structure": {"origin_choice": 2, "cell": {"a": 3.768, "c": 6.041}, "sites": [["Ni", "2a", 0.75, 0.25, 0], ["Ni", "2c", 0.25, 0.25, 0.2809], ["Sb", "2c", 0.25, 0.25, 0.7025]], "relaxed_in": "r²SCAN", "starting_structure": "a calculated one from the Alexandria database"}, "values": {"filled_shells": {"Ni 3d": {"electrons_per_atom": 8.9, "centre_eV": -1.95, "lower_mark_eV": -3.8, "upper_mark_eV": -0.7}, "Sb 5s": {"electrons_per_atom": 1.7, "centre_eV": -10.28, "lower_mark_eV": -12.0, "upper_mark_eV": -4.5}, "Sb 5p": {"electrons_per_atom": 3.6, "centre_eV": -4.47, "lower_mark_eV": -6.9, "upper_mark_eV": -1.5}}, "states_at_the_fermi_level_per_eV_per_atom": 0.68, "mean_states_per_eV_per_atom_in_ranges_from_the_fermi_level": {"−1.5 to 0 eV": 1.77, "−0.3 to 0 eV": 0.69, "0 to 0.3 eV": 0.68, "0 to 1.5 eV": 0.44}, "shares_at_the_fermi_level_percent": {"Ni 3d": 71, "Sb 5p": 19, "Sb 5s": 3, "the rest": 7}, "states_at_the_fermi_level_per_eV_per_atom_of_its_element": {"Ni 3d": 0.73, "Sb 5s": 0.063, "Sb 5p": 0.39}}, "ground_state": {"method": "r²SCAN", "program": "our DFT code", "energy_above_hull_meV_per_atom": 45, "magnetic_order": "antiferromagnetic", "kind_of_order_is_decided_in_this_method": false}, "notes_on_the_results": {"notes": ["Within 1.5 eV of the Fermi level the density of states, per eV and atom and averaged over about 0.1 eV, is highest (3.18) at −0.95 eV. It stays above half of that from −1.68 to −0.73 eV, which reaches beyond those 1.5 eV. Within 1.5 eV of the Fermi level it is lowest (0.29) at the upper end of that range.", "The remaining notes are on the crystal's structure and ground state.", "The magnetic order is undecided, since the lowest states are too close to rank with confidence. DFT often gives a metal weak moments that the real one lacks, so this one's may not be real."]}, "run_times": {"this_property": ["Our DFT code, r²SCAN single point with density of states (12 atoms, 300 k-points, 1,734-point k-mesh for the density of states, spin-polarised): 31 s on 16 vCPUs (AMD EPYC)."]}}